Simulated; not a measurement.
{"formula": "Sr2NiAgSn4", "space_group": "Amm2", "property": "plasma frequency and Fermi velocity", "method": {"name": "r²SCAN", "program": "The DFT code and BoltzTraP2 26.3.1", "known_error": "In our tests on 28 metals, its plasma frequencies missed the measured ones by 13% in the median and were mostly too high, most of all in the magnets Fe and FeSn, at 1.7 and 2.6 times the measured."}, "notes": ["BoltzTraP2 interpolated the bands from 432 irreducible k-points. The sums over the Fermi surface are at 300 K, without spin–orbit coupling. The plasma frequency is Drude's, unscreened. All electrons are taken to have one mean free path λ, which isn't calculated. Correlations that make electrons heavier are left out."], "values": {"plasma_frequency_eV": 4.18, "rms_fermi_velocity_1e5_m_per_s": 6.62, "resistivity_times_mean_free_path_1e-16_ohm_m2": 19.3, "lowest_plasma_frequency_eV": 3.16, "highest_plasma_frequency_eV": 4.71, "resistivity_times_mean_free_path_along_best_axis_1e-16_ohm_m2": 15.2, "resistivity_times_mean_free_path_along_worst_axis_1e-16_ohm_m2": 33.2}, "structure": {"cell": {"a": 4.556, "b": 4.637, "c": 19.748}, "sites": [["Sr", "2a", 0, 0, 0], ["Sr", "2b", 0.5, 0, 0.2174], ["Ni", "2a", 0, 0, 0.7889], ["Ag", "2b", 0.5, 0, 0.4389], ["Sn", "2a", 0, 0, 0.3525], ["Sn", "2a", 0, 0, 0.6609], ["Sn", "2b", 0.5, 0, 0.5754], ["Sn", "2b", 0.5, 0, 0.8518]], "relaxed_in": "r²SCAN", "starting_structure": "a calculated one from the Open Quantum Materials Database"}, "ground_state": {"method": "r²SCAN", "program": "dft", "energy_above_hull_meV_per_atom": 11, "magnetic_order": "none"}, "notes_on_the_results": {"notes": ["The plasma frequency is 4.71 eV along a, 4.49 along b and 3.16 along c, with a root mean square of 4.18. On their own k-mesh, these sums have 0.40 states per eV and atom at the Fermi level.", "The resistivity times λ is 15.2 × 10⁻¹⁶ Ω m² along a, 16.8 along b and 33.2 along c, with a harmonic mean of 19.3."]}, "run_times": {"this_property": ["r²SCAN single point with band energies (8 atoms, 200 k-points, bands at 70 k-points): 35 s on 4 vCPUs (AMD EPYC).", "r²SCAN single point with band energies, 4 runs (8 atoms, 200 k-points): from 19 s to 22 s (both of those: bands at 320 k-points) on 16 vCPUs (AMD EPYC), summing to 83 s.", "BoltzTraP2, band interpolation and Boltzmann transport, 3 runs (8 atoms, 5 bands): from 4 s (70 irreducible k-points) to 5 s (432 irreducible k-points) on 4 vCPUs (AMD EPYC), summing to 14 s.", "Together these used 25 vCPU-minutes."]}}